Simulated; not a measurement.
{"formula": "KLiHg2Cl6", "space_group": "R-3", "property": "band gap", "method": {"name": "HSE06, without phonons or spin–orbit coupling, but for the values that name the coupling", "program": "dft", "known_error": "In our tests on 150 semiconductors to which it gave 1 to 4 eV, HSE06 missed the measured gap by 0.3 eV on average, and was up to about 1 eV too narrow in ionic ones."}, "notes": ["The change that spin–orbit coupling makes to the gap is from HSE06 made self-consistent with it.", "Coordinates of k are in the reciprocal axes of the conventional cell."], "caution": "The crystal's structure or ground state is in some doubt; see the notes after the results.", "values": {"band_gap_eV": 3.88, "gap_type": "indirect, but nearly direct", "valence_top_at": "zone-boundary point k = (0, 0, 1.5)", "conduction_bottom_at": "Γ", "least_direct_gap_eV": 3.89, "least_direct_gap_at": "Γ", "band_gap_with_spin_orbit_eV": 3.84, "least_direct_gap_with_spin_orbit_eV": 3.86}, "structure": {"cell": {"a": 6.598, "c": 22.146}, "sites": [["K", "3a", 0, 0, 0], ["Li", "3b", 0, 0, 0.5], ["Hg", "6c", 0, 0, 0.1755], ["Cl", "18f", 0.0109, 0.3264, 0.5663]], "relaxed_in": "r²SCAN+rVV10", "starting_structure": "a calculated one from the Alexandria database"}, "ground_state": {"method": "r²SCAN+rVV10", "program": "dft", "energy_above_hull_meV_per_atom": 41, "band_gap_eV": 3.04, "band_gap_with_spin_orbit_eV": 2.99, "magnetic_order": "none"}, "notes_on_the_results": {"notes": ["The remaining notes are on the crystal's structure and ground state.", "The crystal's relaxation moved far from the starting structure."]}, "run_times": {"this_property": ["HSE06 single point with band energies, 2 runs (10 atoms): 10 s (16 k-points, bands at 1 k-point) and 18 s (25 k-points, bands at 3 k-points) on 16 vCPUs (Intel Xeon).", "HSE06+SOC single point with band energies (10 atoms, 16 k-points, bands at 1 k-point): 73 s on 16 vCPUs (Intel Xeon).", "Together these used 27 vCPU-minutes."]}}